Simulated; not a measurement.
{"formula": "Na5AgF6", "space_group": "C2/m", "property": "spin–orbit splittings at the band edges", "method": {"name": "r²SCAN with spin–orbit coupling", "program": "dft", "known_error": "In our tests on 11 semiconductors with no atom heavier than tellurium, r²SCAN's split-off energies were typically 5% under the measured ones (in Carrier and Wei, arXiv:cond-mat/0403409), while its gaps are usually too narrow, and its spin splittings have had only one test against measurement (Sakano et al., arXiv:1205.3005)."}, "notes": ["The bands, and so the gap, were made self-consistent with spin–orbit coupling, with no atom moved.", "The crystal has an inversion, which with time reversal keeps every level twofold, so no band's spins are split.", "Coordinates of k are in the reciprocal axes of the conventional cell.", "The remaining notes are on the crystal's structure and ground state.", "r²SCAN puts Cu's and Ag's filled d levels too high, so such a compound's gap is typically 1 to 2 eV too narrow, and can close."], "structure": {"cell": {"a": 5.722, "b": 9.891, "c": 5.711, "beta": 109.68}, "sites": [["Na", "2a", 0, 0, 0], ["Na", "4g", 0, 0.336, 0], ["Na", "4h", 0, 0.1669, 0.5], ["Ag", "2d", 0, 0.5, 0.5], ["F", "4i", 0.2383, 0, 0.7608], ["F", "8j", 0.24, 0.1741, 0.2431]], "relaxed_in": "r²SCAN", "starting_structure": "a calculated one from the Alexandria database"}, "values": {"r²SCAN_gap_without_the_coupling_eV": 3.29, "r²SCAN_gap_with_the_coupling_eV": 3.24, "valence_top_at": "zone-boundary point k = (0, 1, 0)", "conduction_bottom_at": "Γ", "valence_spin_splitting_meV": 0, "valence_spin_splitting_coefficient_α_eV_Å": 0, "conduction_spin_splitting_meV": 0, "conduction_spin_splitting_coefficient_α_eV_Å": 0}, "ground_state": {"method": "r²SCAN", "program": "dft", "energy_above_hull_meV_per_atom": 14, "magnetic_order": "none"}, "notes_on_the_results": {"notes": ["Without the coupling, neither edge is a threefold level that lies clear of the other bands, so no split-off energy is given."]}, "run_times": {"this_property": ["r²SCAN+SOC single point with band energies (12 atoms, 4×4×4 k-mesh, with a search for the band edges over many further k-points): 10 s on 16 vCPUs (Intel Xeon)."]}}